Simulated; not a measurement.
{"formula": "ZnB12O14(OH)10", "space_group": "P2_1/c", "property": "relaxed structure and ground state", "method": {"name": "BLYP", "program": "dft", "in_general": "The crystal is relaxed with density functional theory in a plane-wave PAW code, using BLYP, a GGA functional, with spin. DFT starts from a learned potential's guess (PET-MAD or PET-OMat) where that lies near the starting structure, and from the starting structure too where the guess goes far. A few collinear magnetic orders are tried wherever a moment survives, and the relaxation keeps the starting symmetry unless such an order lowers it. All this is at 0 K, for perfectly ordered crystals, without zero-point energy, spin–orbit coupling, a Hubbard U or long-range dispersion forces."}, "values": {"volume_Å3_per_atom": 9.64, "density_g_per_cm3": 2.16, "formation_energy_eV_per_atom": -1.981, "band_gap_eV": 5.67, "least_direct_gap_eV": 5.67, "magnetic_order": "none"}, "structure": {"cell": {"a": 11.894, "b": 8.754, "c": 8.89, "beta": 101.82}, "sites": [["Zn", "2a", 0, 0, 0], ["H", "4e", 0.1836, 0.12, 0.3566], ["H", "4e", 0.2132, 0.6338, 0.5061], ["H", "4e", 0.2581, 0.5926, 0.0576], ["H", "4e", 0.3225, 0.2234, 0.6935], ["H", "4e", 0.4141, 0.0909, 0.921], ["B", "4e", 0.0252, 0.2539, 0.7576], ["B", "4e", 0.0826, 0.5112, 0.2062], ["B", "4e", 0.1472, 0.2037, 0.5628], ["B", "4e", 0.2814, 0.0428, 0.1398], ["B", "4e", 0.3434, 0.5962, 0.8891], ["B", "4e", 0.4676, 0.5916, 0.7076], ["O", "4e", 0.0145, 0.0868, 0.7749], ["O", "4e", 0.0565, 0.2093, 0.1098], ["O", "4e", 0.0745, 0.666, 0.2185], ["O", "4e", 0.1307, 0.1984, 0.3898], ["O", "4e", 0.1574, 0.4515, 0.1217], ["O", "4e", 0.1883, 0.5319, 0.5292], ["O", "4e", 0.2645, 0.2166, 0.1182], ["O", "4e", 0.2729, 0.0097, 0.3006], ["O", "4e", 0.3187, 0.6515, 0.0232], ["O", "4e", 0.3939, 0.0033, 0.1103], ["O", "4e", 0.427, 0.1315, 0.8225], ["O", "4e", 0.4407, 0.8523, 0.342]], "relaxed_in": "BLYP", "starting_structure": "a measured one from the Crystallography Open Database", "before_relaxation": {"space_group": "P2_1/c", "cell": {"a": 11.562, "b": 8.581, "c": 8.677, "beta": 102.61}, "sites": [["Zn", "2a", 0, 0, 0], ["H", "4e", 0.1726, 0.133, 0.361], ["H", "4e", 0.201, 0.619, 0.493], ["H", "4e", 0.2822, 0.594, 0.0649], ["H", "4e", 0.3103, 0.233, 0.683], ["H", "4e", 0.4172, 0.1012, 0.911], ["B", "4e", 0.0218, 0.2497, 0.7535], ["B", "4e", 0.0848, 0.5156, 0.2047], ["B", "4e", 0.147, 0.2046, 0.5599], ["B", "4e", 0.2821, 0.0395, 0.1416], ["B", "4e", 0.3512, 0.5973, 0.8976], ["B", "4e", 0.4724, 0.596, 0.7087], ["O", "4e", 0.0118, 0.0806, 0.7706], ["O", "4e", 0.0515, 0.2113, 0.1034], ["O", "4e", 0.0814, 0.6727, 0.2213], ["O", "4e", 0.1302, 0.2005, 0.3848], ["O", "4e", 0.1601, 0.4531, 0.1195], ["O", "4e", 0.1858, 0.5353, 0.5293], ["O", "4e", 0.2643, 0.2136, 0.1195], ["O", "4e", 0.2756, 0.0048, 0.3054], ["O", "4e", 0.3314, 0.6498, 0.037], ["O", "4e", 0.3965, 0.0004, 0.111], ["O", "4e", 0.4225, 0.1394, 0.8262], ["O", "4e", 0.4498, 0.8497, 0.3487]]}}, "measured": ["The calculation began from the structure of COD 1562654 (Yang et al., Journal of Solid State Chemistry, 2013, doi:10.1016/j.jssc.2013.02.017)."], "notes_on_the_results": {"notes": ["Relaxed ZnB₁₂O₁₄(OH)₁₀: space group P2_1/c, 94 atoms in the primitive cell, 9.64 Å³ per atom, 2.16 g/cm³", "Neighbours: Zn has 6 O (2 at 2.12, 2 at 2.18 and 2 at 2.22 Å) [ZnO₆ octahedron, angles 81 to 99°]. H1 and H4 have 1 O at 1.01 Å, and face 1 O at 1.59 to 1.71 Å (O–H···O 175 to 176°). H2 has 1 O at 0.98 Å, and faces 1 O at 2.25 Å (O–H···O 160°). H3 and H5 have 1 O at 0.98 to 0.99 Å, and face 1 O at 1.89 to 1.91 Å (O–H···O 171 to 177°). B1, B3 and B4 have 4 O at 1.43 to 1.59 Å. B2, B5 and B6 have 3 O at 1.36 to 1.40 Å. O1 and O2 have 2 B at 1.40 to 1.48 Å (119° apart) and 1 Zn at 2.12 to 2.18 Å. O3, O5, O8, O10 and O12 have 2 B at 1.36 to 1.48 Å (120 to 125° apart). O4 and O7 have 1 H at 1.01 Å and 2 B at 1.51 to 1.59 Å (B–O–B 125 to 131°). O6 has 1 H at 0.98 Å, 1 B at 1.47 Å and 1 Zn at 2.22 Å (B–O–Zn 129°). O9 and O11 have 1 H at 0.98 to 0.99 Å and 1 B at 1.37 to 1.38 Å.", "The strongest bonds, judged by their lengths, form layers, and the shortest contact between those is H–O at 1.71 Å. Between atoms other than H it is O–O at 2.71 Å.", "DFT ends in this structure both from the starting structure and from a learned potential's guess.", "Formation energy: −1.981 eV per atom, from hcp Zn (space group P6_3/mmc), H₂ molecules, α-rhombohedral B (space group R-3m) and O₂ molecules.", "Magnetism: no moments survive from a start with parallel spins.", "Band gap (BLYP): 5.67 eV, direct, at Γ. The valence bands are as high at the zone-boundary point k = (0, 0.5, 0.5), to within 0.01 eV. Here k is in the reciprocal axes of the conventional cell."]}, "run_times": {"this_calculation": ["The learned potential PET-MAD, first guess at the structure, which DFT may not use (94 atoms): 59 s on 4 vCPUs (AMD EPYC).", "BLYP single point, 2 runs (94 atoms, 12 k-points, spin-polarised): 15 to 18 s each on 16 vCPUs (AMD EPYC).", "BLYP relaxation, 4 runs (94 atoms): from 13 s (8 k-points, 5 steps) to 51 s (12 k-points, 11 steps) on 16 vCPUs (AMD EPYC), summing to 2.3 min.", "BLYP single point with band energies, 2 runs (94 atoms, 12 k-points): 60 s (bands at 25 k-points) and 63 s (bands at 50 k-points) on 16 vCPUs (AMD EPYC).", "Together these used 83 vCPU-minutes."]}}